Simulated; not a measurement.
{"formula": "CaCO3", "space_group": "Pnma", "property": "electric field gradients and quadrupole couplings", "method": {"name": "r²SCAN", "program": "dft", "known_error": "In our tests on 74 crystals, 83 quadrupole couplings of various elements lay typically 10% from the measured ones, and within 25% four times in five, though small ones can be far off."}, "notes": ["The gradients are for atoms at rest. Vzz is the tensor's principal value of largest size. A coupling is the size of eQVzz/h, for the isotope's tabulated quadrupole moment Q (Stone, IAEA, INDC(NDS)-0833, 2021). A site's number counts its element's sites in the structure's order.", "The remaining notes are on the crystal's structure and ground state.", "The gap in r²SCAN is typically 20 to 30% too narrow, by our tests."], "caution": "Some of these results are doubtful; see the notes after them.", "structure": {"cell": {"a": 5.694, "b": 4.956, "c": 7.945}, "sites": [["Ca", "4c", 0.2404, 0.25, 0.0848], ["C", "4c", 0.0866, 0.25, 0.7377], ["O", "4c", 0.0972, 0.25, 0.5769], ["O", "8d", 0.0884, 0.0258, 0.8195]], "relaxed_in": "r²SCAN", "starting_structure": "a measured one from the Crystallography Open Database"}, "values": {"sites": {"Ca": {"Vzz_1e21_V_per_m2": -0.42, "asymmetry": 0.15, "isotope": "43Ca", "quadrupole_coupling_size_MHz": 0.412, "highest_NQR_line_MHz": 0.088}, "C": {"Vzz_1e21_V_per_m2": 3.16, "asymmetry": 0.06}, "O1": {"Vzz_1e21_V_per_m2": -11.5, "asymmetry": 0.97, "Vzz_axis": "along b", "isotope": "17O", "quadrupole_coupling_size_MHz": 7.14, "highest_NQR_line_MHz": 1.9}, "O2": {"Vzz_1e21_V_per_m2": 11.4, "asymmetry": 0.91, "Vzz_axis": "towards a neighbouring C", "isotope": "17O", "quadrupole_coupling_size_MHz": 7.05, "highest_NQR_line_MHz": 1.89}}}, "measured": ["The measured quadrupole coupling of its Ca atoms is 0.25 ± 0.05 MHz, for ⁴³Ca, by solid-state nuclear magnetic resonance, on powdered pearl and coral (Widdifield et al., Physical Chemistry Chemical Physics, 2014)."], "ground_state": {"method": "r²SCAN", "program": "dft", "energy_above_hull_meV_per_atom": 0, "magnetic_order": "none"}, "notes_on_the_results": {"notes": ["By Löwdin's projections, O1's p orbital along the axis of Vzz holds 1.81 electrons, and the two across it 1.53 each on average; O2's p orbital along the axis of Vzz holds 1.43 electrons, and the two across it 1.72 each on average. These counts move charge from anions to cations, so they compare only between sites with like neighbours, and to about 0.03 electron. In our tests such counts followed large changes of a gradient, but not always those of about 10%.", "Where the asymmetry is near 1, Vzz's sign and axis say little."]}, "run_times": {"this_property": ["r²SCAN single point with electric field gradients (20 atoms, 180 k-points): 16 s on 4 vCPUs (AMD EPYC).", "r²SCAN single point (20 atoms, 180 k-points): 25 s on 4 vCPUs (AMD EPYC).", "Together these used 2.7 vCPU-minutes."]}}